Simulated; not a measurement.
{"formula": "Sr2Ag", "space_group": "C2/m", "property": "electric field gradients and quadrupole couplings", "method": {"name": "r²SCAN", "program": "dft", "known_error": "In our tests on 74 crystals, 83 quadrupole couplings of various elements lay typically 10% from the measured ones, and within 25% four times in five, though small ones can be far off."}, "notes": ["The gradients are for atoms at rest. Vzz is the tensor's principal value of largest size. A coupling is the size of eQVzz/h, for the isotope's tabulated quadrupole moment Q (Stone, IAEA, INDC(NDS)-0833, 2021). A site's number counts its element's sites in the structure's order."], "caution": "Some of these results are doubtful; see the notes after them.", "structure": {"cell": {"a": 15.542, "b": 4.289, "c": 7.96, "beta": 113.29}, "sites": [["Sr", "4i", 0.0207, 0, 0.2611], ["Sr", "4i", 0.2779, 0, 0.2459], ["Ag", "4i", 0.3961, 0, 0.9536]], "relaxed_in": "r²SCAN", "starting_structure": "a calculated one from the Alexandria database"}, "values": {"sites": {"Sr1": {"Vzz_1e21_V_per_m2": 1.51, "asymmetry": 0.34, "Vzz_axis": "along a", "isotope": "87Sr", "quadrupole_coupling_size_MHz": 11.1, "highest_NQR_line_MHz": 1.84}, "Sr2": {"Vzz_1e21_V_per_m2": -1.39, "asymmetry": 0.39, "Vzz_axis": "at 41° to its shortest bond (to Ag)", "isotope": "87Sr", "quadrupole_coupling_size_MHz": 10.2, "highest_NQR_line_MHz": 1.69}, "Ag": {"Vzz_1e21_V_per_m2": -3.93, "asymmetry": 0.27}}}, "ground_state": {"method": "r²SCAN", "program": "dft", "energy_above_hull_meV_per_atom": 26, "magnetic_order": "none"}, "notes_on_the_results": {"notes": ["At Ag, a coarser mesh of k-points may change the gradient by up to a quarter, or by 0.04 × 10²¹ V/m² where it is small.", "The remaining notes are on the crystal's structure and ground state.", "Another structure of this formula, one from Alexandria in space group C2/m too but with its atoms arranged differently, lies 18 meV per atom below the crystal."]}, "run_times": {"this_property": ["r²SCAN single point with electric field gradients, 2 runs (6 atoms): 11 s (1,760 k-points) and 22 s (864 k-points) on 16 vCPUs."]}}